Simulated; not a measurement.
{"formula": "Cs6PtCl2", "space_group": "Pnnm", "property": "plasma frequency and Fermi velocity", "method": {"name": "r²SCAN+rVV10", "program": "The DFT code and BoltzTraP2 26.3.1", "known_error": "In our tests on 28 metals, its plasma frequencies missed the measured ones by 13% in the median and were mostly too high, most of all in the magnets Fe and FeSn, at 1.7 and 2.6 times the measured."}, "notes": ["BoltzTraP2 interpolated the bands from 1694 irreducible k-points. The sums over the Fermi surface are at 300 K, without spin–orbit coupling. The plasma frequency is Drude's, unscreened. All electrons are taken to have one mean free path λ, which isn't calculated. Correlations that make electrons heavier are left out."], "caution": "Some of these results are doubtful; see the notes after them.", "values": {"plasma_frequency_eV": 0.5, "rms_fermi_velocity_1e5_m_per_s": 2.49, "resistivity_times_mean_free_path_1e-16_ohm_m2": 521, "lowest_plasma_frequency_eV": 0.43, "highest_plasma_frequency_eV": 0.6, "resistivity_times_mean_free_path_along_best_axis_1e-16_ohm_m2": 413, "resistivity_times_mean_free_path_along_worst_axis_1e-16_ohm_m2": 672}, "structure": {"cell": {"a": 8.645, "b": 8.595, "c": 14.091}, "sites": [["Cs", "4g", 0.2019, 0.3303, 0], ["Cs", "8h", 0.2233, 0.8335, 0.1658], ["Pt", "2a", 0, 0, 0], ["Cl", "4f", 0, 0.5, 0.1862]], "relaxed_in": "r²SCAN+rVV10", "starting_structure": "a calculated one from the Alexandria database"}, "ground_state": {"method": "r²SCAN+rVV10", "program": "dft", "energy_above_hull_meV_per_atom": 86, "magnetic_order": "none"}, "notes_on_the_results": {"notes": ["The plasma frequency is 0.60 eV along c, 0.46 along b and 0.43 along a, with a root mean square of 0.50. On their own k-mesh, these sums have 0.091 states per eV and atom at the Fermi level.", "The resistivity times λ is 413 × 10⁻¹⁶ Ω m² along c, 541 along b and 672 along a, with a harmonic mean of 521.", "In this method it has few carriers, whose number rests on a slight overlap of the bands, so these figures are only rough.", "The remaining notes are on the crystal's structure and ground state.", "The ground state's bands, in r²SCAN+rVV10, touch or overlap only slightly, and that functional can close a real gap."]}, "run_times": {"this_property": ["r²SCAN+rVV10 single point with band energies, 11 runs (18 atoms, 48 k-points): from 18 s (bands at 24 k-points) to 7.5 min (bands at 1,694 k-points) on 16 vCPUs (Intel Xeon), summing to 26 min.", "BoltzTraP2, band interpolation and Boltzmann transport, 6 runs (18 atoms, 6 bands): from 2 s (24 irreducible k-points) to 15 s (1,694 irreducible k-points) on 4 vCPUs (Intel Xeon), summing to 27 s.", "Together these used 7.0 vCPU-hours."]}}